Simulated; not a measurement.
{"formula": "BiTa7O19", "space_group": "P-6c2", "property": "refractive index and optical absorption", "method": {"name": "r²SCAN with spin–orbit coupling, by independent particles, with the shift that would give HSE06's gap without the coupling, and without excitons, local fields or phonons", "program": "dft", "known_error": "In our tests it missed 15 measured gaps of compounds of Tl, Pb or Bi by 0.4 eV on average, mostly too low, and eight refractive indices were 4% too high."}, "notes": ["Each transition is smeared by 0.1 eV, which limits how well an onset is placed.", "The onsets share the error of HSE06's gap. In our tests on 35 oxides of early transition metals to which it gave over 4 eV, HSE06's gap was always wider than the measured one, mostly an edge of absorption, by 1.0 eV on average.", "The remaining notes are on the crystal's structure and ground state.", "With spin–orbit coupling a gap in r²SCAN is usually too narrow, so it needn't be nearer the real one than the gap without."], "caution": "The crystal's structure or ground state is in some doubt; see the notes after the results.", "structure": {"cell": {"a": 6.226, "c": 20.055}, "sites": [["Bi", "2a", 0, 0, 0], ["Ta", "2c", "1/3", "2/3", 0], ["Ta", "12l", 0.0266, 0.3341, 0.1564], ["O", "4g", 0, 0, 0.134], ["O", "4h", "1/3", "2/3", 0.1669], ["O", "6k", 0.0437, 0.2922, 0.25], ["O", "12l", 0.0991, 0.3832, 0.0571], ["O", "12l", 0.4209, 0.0875, 0.6537]], "relaxed_in": "r²SCAN", "starting_structure": "a measured one from the Crystallography Open Database"}, "values": {"refractive_index_at_long_wavelengths": 2.25, "electronic_permittivity": 5.05, "refractive_index_at_589_nm": 2.32, "refractive_index_at_589_nm_by_polarisation": {"across c": 2.31, "along c": 2.36}, "birefringence_at_long_wavelengths": 0.047, "birefringence_at_589_nm": 0.054, "abbe_number": 22, "onset_of_direct_absorption_at_1_per_μm_eV": 4.18, "onset_above_band_gap_eV": 0.05, "onset_of_direct_absorption_at_10_per_μm_eV": 4.29, "direct_absorption_at_589_nm_per_μm": 0, "efficiency_of_an_ideal_solar_cell_0.5_μm_thick_by_direct_absorption_percent": 0.0}, "ground_state": {"method": "r²SCAN", "program": "dft", "energy_above_hull_meV_per_atom": 0, "magnetic_order": "none"}, "notes_on_the_results": {"notes": ["Every transition is moved up by 0.91 eV, which without the coupling would make the least direct gap 4.52 eV, as in HSE06. The coupling narrows r²SCAN's least direct gap by 0.34 eV, to 3.27 eV, which the shift makes 4.18 eV. It narrows r²SCAN's band gap by 0.32 eV, and the same change turns the 4.45 eV in HSE06 into 4.14 eV.", "Up to 11 eV, the mean ε₂, smoothed, has a peak of 7.5 at 6.2 eV.", "Without the coupling, by the same functional and shift, absorption would reach 1 per μm at 4.52 eV, which is 0.07 eV above its band gap of 4.45 eV; the index at 589 nm would be 2.30; the Abbe number would be 24.5; a film's efficiency would be 0.0%.", "The remaining notes are on the crystal's structure and ground state.", "The ground state's band edges weren't searched for again with spin–orbit coupling, so its gap with that may be too wide.", "Without spin–orbit coupling, a wide gap in r²SCAN of an oxide of Bi is typically within about 10% of the measured edge of absorption."]}, "run_times": {"this_property": ["r²SCAN single point (54 atoms, 32 k-points): 49 s on 4 vCPUs (AMD EPYC).", "HSE06 single point with band energies (54 atoms, 9 k-points, bands at 1 k-point): 61 s on 16 vCPUs (AMD EPYC).", "r²SCAN+SOC single point with band energies (54 atoms, 32 k-points, with a search for the band edges over many further k-points): 72 s on 16 vCPUs (AMD EPYC).", "r²SCAN+SOC single point with independent-particle optics (54 atoms, 50 k-points, 1,350-point k-mesh for the optics, 440 empty bands): 2.7 h on 32 vCPUs (AMD EPYC).", "r²SCAN single point with independent-particle optics, 2 runs (54 atoms, 50 k-points, 220 empty bands): 18 min and 26 min (1,350-point k-mesh for the optics) on 16 vCPUs (AMD EPYC).", "Together these used 99 vCPU-hours."]}}